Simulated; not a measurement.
{"formula": "Ba2LaWO6", "space_group": "C2/m", "property": "infrared spectrum", "method": {"name": "r²SCAN+U (U = 3 eV on W), from the harmonic vibrations at Γ and the Born charges, with those charges from Berry phases, and with the electronic permittivity in HSE06", "program": "dft", "known_error": "In our tests of r²SCAN on 200 measured infrared and Raman lines of 41 crystals, half of the frequencies were within 1.6% and nine in ten within 7%, soft ones worst, but no intensity was compared with a measurement; none of those tests was on a magnet."}, "notes": ["In our tests HSE06's electronic permittivity was 5% below the measured one in MnO, and 7 to 25% below PBEsol+U's in four oxides.", "By symmetry, the optical modes are 7Ag + 5Bg, seen in Raman spectra alone; and 6Au + 9Bu, seen in infrared spectra alone.", "Only a few kinds of bond are examined in naming a mode's motion, so it may also stretch others.", "The magnetic order has less symmetry than the atoms, and the modes are averaged over its domains, so any splitting that it causes is left out.", "The lines are at their harmonic, transverse frequencies. Stability away from Γ wasn't calculated. Intensities are areas, averaged over directions and for a mole of the formula as it's written. A relative one has the largest as 100, and is null where symmetry forbids the line. Brackets give the direction of the field that is absorbed. Only the main shares of the kinetic energy are given.", "The values leave out spin–orbit coupling.", "The remaining notes are on the crystal's structure and ground state.", "The gap in r²SCAN+U may be too narrow, but a U on Mo or W can also open a gap in a crystal that is really a metal.", "The magnetic orders were compared without spin–orbit coupling, which is strong on W, and can change which is lowest.", "r²SCAN+U can choose the wrong magnetic order, or give one to a crystal that really has none.", "A U can give moments to a compound with one d electron that really has none, as it does the metal SrVO₃, and VO₂, whose ions really pair."], "caution": "Some of these results are doubtful; see the notes after them.", "structure": {"cell": {"a": 10.447, "b": 6.116, "c": 6.171, "beta": 125.48}, "sites": [["Ba", "4i", 0.2473, 0, 0.7378], ["La", "2a", 0, 0, 0], ["W", "2d", 0, 0.5, 0.5], ["O", "4i", 0.2801, 0, 0.2124], ["O", "8j", 0.038, 0.2669, 0.3101]], "relaxed_in": "r²SCAN+U (U = 3 eV on W)", "starting_structure": "a calculated one from the Alexandria database"}, "values": {"infrared_active_lines": 15, "strongest_line_cm-1": 514, "its_intensity_km_per_mol": 2067, "total_intensity_km_per_mol": 11855, "highest_polar_longitudinal_frequency_cm-1": 709, "lines": [{"frequency_cm-1": 66, "symmetry": "Bg", "relative_intensity": null, "raman_active": true, "kinetic_energy": "O 89%", "motion": "turns WO₆ groups"}, {"frequency_cm-1": 89, "symmetry": "Bg", "relative_intensity": null, "raman_active": true, "kinetic_energy": "O 69%, Ba 31%", "motion": "turns WO₆ groups"}, {"frequency_cm-1": 91, "symmetry": "Au (∥ b)", "relative_intensity": 26, "raman_active": false, "kinetic_energy": "Ba 51%, O 33%"}, {"frequency_cm-1": 97, "symmetry": "Ag", "relative_intensity": null, "raman_active": true, "kinetic_energy": "Ba 99%"}, {"frequency_cm-1": 99, "symmetry": "Bu (⊥ b)", "relative_intensity": 16, "raman_active": false, "kinetic_energy": "Ba 58%, W 19%, O 16%"}, {"frequency_cm-1": 104, "symmetry": "Bg", "relative_intensity": null, "raman_active": true, "kinetic_energy": "Ba 57%, O 43%"}, {"frequency_cm-1": 108, "symmetry": "Ag", "relative_intensity": null, "raman_active": true, "kinetic_energy": "Ba 98%"}, {"frequency_cm-1": 120, "symmetry": "Bu (⊥ b)", "relative_intensity": 7, "raman_active": false, "kinetic_energy": "Ba 60%, W 22%"}, {"frequency_cm-1": 149, "symmetry": "Au (∥ b)", "relative_intensity": 23, "raman_active": false, "kinetic_energy": "O 46%, La 45%"}, {"frequency_cm-1": 149, "symmetry": "Bu (⊥ b)", "relative_intensity": 43, "raman_active": false, "kinetic_energy": "La 64%, O 29%"}, {"frequency_cm-1": 176, "symmetry": "Bu (⊥ b)", "relative_intensity": 34, "raman_active": false, "kinetic_energy": "La 61%, O 24%"}, {"frequency_cm-1": 190, "symmetry": "Ag", "relative_intensity": null, "raman_active": true, "kinetic_energy": "O 98%", "motion": "turns WO₆ groups"}, {"frequency_cm-1": 195, "symmetry": "Au (∥ b)", "relative_intensity": 0, "raman_active": false, "kinetic_energy": "O 56%, W 24%, La 19%", "motion": "bends WO₆ groups"}, {"frequency_cm-1": 209, "symmetry": "Au (∥ b)", "relative_intensity": 2, "raman_active": false, "kinetic_energy": "O 83%", "motion": "bends WO₆ groups"}, {"frequency_cm-1": 245, "symmetry": "Bu (⊥ b)", "relative_intensity": 41, "raman_active": false, "kinetic_energy": "O 68%, W 24%", "motion": "bends WO₆ groups"}, {"frequency_cm-1": 274, "symmetry": "Bu (⊥ b)", "relative_intensity": 38, "raman_active": false, "kinetic_energy": "O 56%, W 34%", "motion": "bends WO₆ groups"}, {"frequency_cm-1": 289, "symmetry": "Au (∥ b)", "relative_intensity": 41, "raman_active": false, "kinetic_energy": "O 70%, W 29%", "motion": "bends WO₆ groups"}, {"frequency_cm-1": 301, "symmetry": "Bu (⊥ b)", "relative_intensity": 45, "raman_active": false, "kinetic_energy": "O 76%, W 23%", "motion": "bends WO₆ groups"}, {"frequency_cm-1": 303, "symmetry": "Ag", "relative_intensity": null, "raman_active": true, "kinetic_energy": "O 99%", "motion": "bends WO₆ groups"}, {"frequency_cm-1": 306, "symmetry": "Bg", "relative_intensity": null, "raman_active": true, "kinetic_energy": "O 99%", "motion": "bends WO₆ groups"}, {"frequency_cm-1": 354, "symmetry": "Ag", "relative_intensity": null, "raman_active": true, "kinetic_energy": "O 100%", "motion": "bends WO₆ groups"}, {"frequency_cm-1": 464, "symmetry": "Au (∥ b)", "relative_intensity": 86, "raman_active": false, "kinetic_energy": "O 98%", "motion": "stretches W–O antisymmetrically"}, {"frequency_cm-1": 475, "symmetry": "Bu (⊥ b)", "relative_intensity": 70, "raman_active": false, "kinetic_energy": "O 98%", "motion": "stretches W–O antisymmetrically"}, {"frequency_cm-1": 514, "symmetry": "Bu (⊥ b)", "relative_intensity": 100, "raman_active": false, "kinetic_energy": "O 96%", "motion": "stretches W–O antisymmetrically"}, {"frequency_cm-1": 541, "symmetry": "Ag", "relative_intensity": null, "raman_active": true, "kinetic_energy": "O 100%", "motion": "stretches W–O antisymmetrically"}, {"frequency_cm-1": 555, "symmetry": "Bg", "relative_intensity": null, "raman_active": true, "kinetic_energy": "O 100%", "motion": "stretches W–O antisymmetrically"}, {"frequency_cm-1": 781, "symmetry": "Ag", "relative_intensity": null, "raman_active": true, "kinetic_energy": "O 100%", "motion": "stretches W–O symmetrically"}]}, "ground_state": {"method": "r²SCAN+U", "program": "dft", "energy_above_hull_meV_per_atom": 29, "magnetic_order": "antiferromagnetic"}, "notes_on_the_results": {"notes": ["The second strongest line, at 464 cm⁻¹, is 86% as strong as the strongest, so a small error could make them change places.", "The Born charges, as means over directions and each element's atoms, are 2.71 for Ba, 4.83 for La, 6.38 for W and −2.77 for O. A line's dipole needn't follow from the mean Born charges, since their principal values run from −4.91 to −1.70 for O.", "The remaining notes are on the crystal's structure and ground state.", "The lowest calculated mixture of competing phases rests on the fitted energy of W, with which that metal's compounds are usually off by 0.1 eV for each of its atoms, and seldom by over 0.3. Alloys and other metal-rich compounds of W are left out in r²SCAN+U, and one of them might lower the mixture."]}, "run_times": {"this_property": ["r²SCAN+U finite-difference Γ-point phonons with their ground state (20 atoms, 72 k-points, spin-polarised): 14 min on 16 vCPUs (AMD EPYC).", "r²SCAN+U single point with Berry-phase polarisation, 31 runs (20 atoms, 180 k-points, spin-polarised): 33 to 98 s each on 16 vCPUs (AMD EPYC), summing to 42 min.", "HSE06 single point (20 atoms, 24 k-points, spin-polarised): 8.0 min on 16 vCPUs (AMD EPYC).", "HSE06 DFPT permittivity and Born charges with their ground state (20 atoms, 24 k-points, further k-points of its own for the field's response, spin-polarised): 6.9 min on 32 vCPUs (AMD EPYC).", "Together these used 21 vCPU-hours."]}}